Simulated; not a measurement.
{"formula": "La3Hf2N6", "space_group": "I4/mmm", "property": "optical response and colour of a metal", "method": {"name": "r²SCAN", "program": "dft", "known_error": "In our tests on 21 metals, its reflectance near 633 nm missed the measured one by 4 percentage points in the median, but by 19 to 28 in copper, TiN and AuAl₂, and in an earlier test by 38 in VN."}, "notes": ["The spectrum is that of independent particles, without local fields or spin–orbit coupling. The free electrons' damping isn't calculated, but taken as 0.1 eV. The transitions between bands are smeared by 0.1 eV, and their lifetimes, which would smooth peaks and dips, are left out.", "A reflectance is a flat surface's at normal incidence, and the colour is that of its mirror reflection in daylight. They and ε are means over polarisations. The film is free-standing and has that mean ε, and the sunlight is AM1.5G. The sphere is far smaller than the wavelength, and a value for a range is a mean over photon energy.", "These are the figures of the magnetic order that is given, and can change much with that order. The plasma energy and colour can be far off if the moments are false. r²SCAN misplaces the f levels of La, so the transitions from or to them are unreliable.", "The lowest plasmon is taken as the first energy at which ε₁ rises through zero with an ε₂ under 2, or under 5 if that zero is sharp. The strongest peak of energy loss can lie far higher."], "caution": "The crystal's structure or ground state is in some doubt; see the notes after the results.", "structure": {"cell": {"a": 4.13, "c": 20.652}, "sites": [["La", "2a", 0, 0, 0], ["La", "4e", 0, 0, 0.1852], ["Hf", "4e", 0, 0, 0.3979], ["N", "4e", 0, 0, 0.2992], ["N", "8g", 0, 0.5, 0.0807]], "relaxed_in": "r²SCAN", "starting_structure": "a calculated one from the Alexandria database"}, "values": {"unscreened_plasma_energy_of_free_electrons_eV": 2.09, "least_unscreened_plasma_energy_over_polarisations_eV": 0.25, "polarisation_of_plasmon_and_onset": "across c", "lowest_plasmon_eV": 0.89, "interband_onset_eV": null, "width_of_clear_window_above_plasmon_eV": 0.0, "reflectance_percent": {"450 nm": 27, "550 nm": 23, "633 nm": 23, "650 nm": 23}, "permittivity_at_633_nm": {"ε1": 7.4, "ε2": 2.2}, "interband_ε2": {"0.5 eV": 3.6, "0.75 eV": 0.88, "1 eV": 1.7, "1.25 eV": 2.7, "1.5 eV": 1.5, "2 eV": 2.1, "3 eV": 4.0, "5 eV": 8.8}, "colour_CIELAB": {"L*": 55, "a*": 2, "b*": -7, "C*": 7}, "sunlight_absorbed_by_an_opaque_piece_percent": 74, "daylight_through_a_10_nm_film_percent": 73, "width_of_hyperbolic_range_eV": 0.51, "absorption_of_a_small_sphere_in_water_um2_per_um3": {"400 to 700 nm": 4.5, "700 to 1350 nm": 4.2}, "mean_interband_ε2_from_800_to_2500_nm": 1.8}, "ground_state": {"method": "r²SCAN", "program": "dft", "energy_above_hull_meV_per_atom": 81, "magnetic_order": "ferromagnetic", "kind_of_order_is_decided_in_this_method": false}, "notes_on_the_results": {"notes": ["The free electrons' plasma energy is 2.09 eV (2.6 across c and 0.3 along c). The plasmon is given for light polarised across c, where the crystal conducts best. With the transitions between bands, the lowest plasmon lies at 0.89 eV, where that polarisation's ε₁ rises through zero and ε₂, with the free electrons' part, is 2.0. With such a loss a zero counts only if its width is under a fifth of its energy, and this one's width is 0.17 eV, which depends on the assumed damping. By axis, the lowest plasmons are: 0.89 eV across c and none under 8 eV along c.", "Up to 8 eV, the mean ε₂ of the transitions between bands has local peaks of 2.7 at 1.2 eV and 8.9 at 4.8 eV. For light polarised across c, the ε₂ of the transitions between bands is already over 1 at 0.3 eV, the lowest energy that is looked at, so no onset is given. But it falls under 1 higher up. Counting only energies below 5 eV, it stays there longest from 0.64 eV, and that stretch ends at 0.85 eV. It is over 1 at the plasmon, so no clear window, in which it would stay under 1, opens there.", "At 633 nm, depending on the polarisation, it reflects 21% across c and 26% along c, a contrast of 5 points.", "Between 0.5 and 5 eV, a small sphere of it in water absorbs with its most prominent peak at 0.77 eV, where its cross-section for each volume is 25 μm² per μm³ and ε is −3.5 + 2.2i for the polarisation that absorbs most. By 5 eV that cross-section has risen further, to 35. The sphere's plasmon needs ε₁ near −3.5 and a small ε₂.", "From 0.3 eV, the lowest energy that is looked at, to 0.81 eV the crystal is hyperbolic: ε₁ is negative for one polarisation and positive for another, and in both larger in size than ε₂. The loss matters least at 0.60 eV, where ε is −13 + 4.3i across c and 6.6 + 1.8i along c. Its upper end is set by the negative ε₁, and just beyond it ε is −1.8 + 2.1i across c.", "The remaining notes are on the crystal's structure and ground state.", "The magnetic order is undecided, since the lowest states are too close to rank with confidence. DFT often gives a metal weak moments that the real one lacks, so this one's may not be real."]}, "run_times": {"this_property": ["r²SCAN single point with independent-particle optics (11 atoms, 576 k-points, 158 bands, k·p interpolation between the k-points, spin-polarised): 88 s on 16 vCPUs (Intel Xeon)."]}}